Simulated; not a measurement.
{"formula": "RbBaDyBr6", "space_group": "P-31c", "property": "Bader charges", "method": {"name": "r²SCAN+rVV10, with Bader's analysis of the density", "program": "our DFT code", "known_error": "In our tests on ten compounds of lanthanides with 4f in the core, our DFT code's charge on the lanthanide was 0.03 to 0.08 e higher than VASP's, and no other element's differed by more."}, "notes": ["A Bader charge is not an oxidation state: in a salt it's usually smaller, and in an alloy it also counts how the atoms share the space.", "Our own script averages the atoms' charges, and gives any maximum of the density on a bond between two like atoms of a non-metal or metalloid to those atoms.", "The remaining notes are on the crystal's structure and ground state.", "Dy is calculated as trivalent, with its 4f electrons held in the core, so their moment and levels are left out. Its PAW file is pslibrary's, regenerated with an added f projector that was set by agreement with VASP.", "The gap in r²SCAN+rVV10 is usually too narrow, but the 4f levels that are left out, above all Pr's and Tb's, can really lie inside a wide gap, and make the real one narrower still."], "structure": {"cell": {"a": 7.943, "c": 13.219}, "sites": [["Rb", "2b", 0, 0, 0], ["Ba", "2c", "1/3", "2/3", 0.25], ["Dy", "2d", "2/3", "1/3", 0.25], ["Br", "12i", 0.0397, 0.3869, 0.6279]], "relaxed_in": "r²SCAN+rVV10", "starting_structure": "a calculated one from the Alexandria database"}, "values": {"mean_charges_e": {"Rb": 0.86, "Ba": 1.58, "Dy": 2.04, "Br": -0.75}, "mean_basin_volumes_Å3": {"Rb": 29.6, "Ba": 29.0, "Dy": 15.9, "Br": 44.8}}, "ground_state": {"method": "r²SCAN+rVV10", "program": "our DFT code", "energy_above_hull_meV_per_atom": 65, "magnetic_order_without_4f_moments": "none"}, "notes_on_the_results": {"notes": ["The basins leave out 5% of the cell, where the density is under 0.001 electrons per bohr³."]}, "run_times": {"this_property": ["Our DFT code, r²SCAN+rVV10 single point with Bader charges (18 atoms, 75 k-points): 19 s on 16 vCPUs (Intel Xeon)."]}}